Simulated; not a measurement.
{"formula": "Na2MnRh2S6", "space_group": "C2/m", "property": "electric field gradients and quadrupole couplings", "method": {"name": "r²SCAN", "program": "dft", "known_error": "In our tests on 74 crystals, none a known magnet or with a U, 83 quadrupole couplings lay typically 10% from the measured ones, but small ones can be far off, and in four salts with nearly degenerate d orbitals Fe's Mössbauer splittings were mostly 1.6 to 3 times too large."}, "notes": ["The gradients are for atoms at rest. Vzz is the tensor's principal value of largest size. A coupling is the size of eQVzz/h, for the isotope's tabulated quadrupole moment Q (Stone, IAEA, INDC(NDS)-0833, 2021). A site's number counts its element's sites in the structure's order.", "The gradients are those of the magnetic state, whose order, uneven filling of the orbitals or slight distortion can give a site a gradient or an asymmetry that the structure's symmetry forbids. Where it makes a site's atoms differ, the largest is given. An NQR line leaves out the hyperfine field of that order, which would split it.", "The remaining notes are on the crystal's structure and ground state.", "r²SCAN can choose the wrong magnetic order, or give one to a crystal that really has none."], "caution": "Some of these results are doubtful; see the notes after them.", "values": {"sites": {"Na": {"Vzz_1e21_V_per_m2": -0.36, "asymmetry": 0.2, "Vzz_axis": "at 45° to its shortest bond (to S)", "isotope": "23Na", "quadrupole_coupling_size_MHz": 0.901, "highest_NQR_line_MHz": 0.454}, "Mn": {"Vzz_1e21_V_per_m2": 1.96, "asymmetry": 0.93, "isotope": "55Mn", "quadrupole_coupling_size_MHz": 15.7, "highest_NQR_line_MHz": 4.19}, "Rh": {"Vzz_1e21_V_per_m2": 2.27, "asymmetry": 0.43}, "S1": {"Vzz_1e21_V_per_m2": -3.02, "asymmetry": 0.35, "isotope": "33S", "quadrupole_coupling_size_MHz": 5.07, "highest_NQR_line_MHz": 2.59}, "S2": {"Vzz_1e21_V_per_m2": -3.25, "asymmetry": 0.56, "isotope": "33S", "quadrupole_coupling_size_MHz": 5.46, "highest_NQR_line_MHz": 2.86}}}, "structure": {"cell": {"a": 6.089, "b": 10.555, "c": 6.834, "beta": 107.46}, "sites": [["Na", "4g", 0, 0.1667, 0], ["Mn", "2c", 0, 0, 0.5], ["Rh", "4h", 0, 0.3325, 0.5], ["S", "4i", 0.2652, 0, 0.3088], ["S", "8j", 0.2297, 0.1657, 0.6904]], "relaxed_in": "r²SCAN", "starting_structure": "a calculated one from the Alexandria database"}, "ground_state": {"method": "r²SCAN", "program": "dft", "energy_above_hull_meV_per_atom": 5, "magnetic_order": "antiferromagnetic"}, "notes_on_the_results": {"notes": ["Where the asymmetry is near 1, Vzz's sign and axis say little.", "The remaining notes are on the crystal's structure and ground state.", "Without a U, the gap in r²SCAN of a compound with moments on an open d shell can be several times too narrow."]}, "run_times": {"this_property": ["r²SCAN single point with electric field gradients (22 atoms, 96 k-points, spin-polarised): 50 s on 16 vCPUs (AMD EPYC)."]}}